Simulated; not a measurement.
{"formula": "Pb3O4", "space_group": "P4_2/mbc", "property": "relaxed structure and ground state", "method": {"name": "optB86b-vdW", "program": "VASP 6.6.1", "in_general": "The crystal is relaxed with density functional theory in VASP, a plane-wave PAW code, using optB86b-vdW, a nonlocal van der Waals functional, with spin. DFT starts from a learned potential's guess (PET-MAD or PET-OMat) where that lies near the starting structure, and from the starting structure too where the guess goes far. A few collinear magnetic orders are tried wherever a moment survives, and the relaxation keeps the starting symmetry unless such an order lowers it. All this is at 0 K, for perfectly ordered crystals, without zero-point energy, spin–orbit coupling or a Hubbard U. VASP gives the energies, forces and stresses, and our own optimiser moves the atoms and the cell, with the stress corrected for the finite cutoff.", "caveats": ["Spin–orbit coupling, which is left out, may narrow or close this gap. In our tests on 186 insulators with lead, pooled over methods from PBE and r²SCAN to hybrids and G₀W₀, it took 0.3 eV off the gap in the median, and up to 1.4."]}, "structure": {"cell": {"a": 8.875, "c": 6.705}, "sites": [["Pb", "4d", 0, 0.5, 0.25], ["Pb", "8h", 0.1428, 0.1618, 0], ["O", "8g", 0.3272, 0.8272, 0.25], ["O", "8h", 0.0932, 0.638, 0]], "relaxed_in": "optB86b-vdW", "starting_structure": "a measured one from the Crystallography Open Database", "before_relaxation": {"space_group": "P4_2/mbc", "cell": {"a": 8.811, "c": 6.563}, "sites": [["Pb", "4d", 0, 0.5, 0.25], ["Pb", "8h", 0.14, 0.163, 0], ["O", "8g", 0.329, 0.829, 0.25], ["O", "8h", 0.096, 0.637, 0]]}}, "values": {"volume_Å3_per_atom": 18.86, "density_g_per_cm3": 8.62, "formation_energy_eV_per_atom": -1.121, "band_gap_eV": 1.16, "least_direct_gap_eV": 1.23, "magnetic_order": "none"}, "measured": ["Measured at 293 K: a = 8.811 Å and c = 6.563 Å (Gavarri and Weigel, Journal of Solid State Chemistry, 1975; COD 9012124). The relaxed volume is 3.6% larger. In the measured cell, the relaxed fractional coordinates put every atom within 0.03 Å of its measured place."], "notes_on_the_results": {"notes": ["Relaxed Pb₃O₄: space group P4_2/mbc, 28 atoms in the primitive cell, 18.86 Å³ per atom, 8.62 g/cm³", "Neighbours: Pb1 has 6 O (2 at 2.17 and 4 at 2.24 Å) [PbO₆ octahedron, angles 83 to 99°]. Pb2 has 4 O (2 at 2.24, 1 at 2.35 and 1 at 2.75 Å) [PbO₄, all to one side, with angles of 71, 87, 97 and 145°]. O1 has 3 Pb (1 at 2.17 and 2 at 2.24 Å). O2 has 4 Pb (2 at 2.24, 1 at 2.35 and 1 at 2.75 Å). The shortest Pb–Pb distance is 3.35 Å.", "Formation energy: −1.121 eV per atom, from fcc Pb (space group Fm-3m) and O₂ molecules.", "Magnetism: no moments survive from a start with parallel spins.", "Band gap (optB86b-vdW): 1.16 eV, indirect, from M to Γ. The least direct gap is 1.23 eV, at Γ. Spin–orbit coupling, which is left out, may narrow or close this gap. In our tests on 186 insulators with lead, pooled over methods from PBE and r²SCAN to hybrids and G₀W₀, it took 0.3 eV off the gap in the median, and up to 1.4."]}, "run_times": {"this_calculation": ["VASP, optB86b-vdW single point, 2 runs (28 atoms): 2.1 min (8 k-points, spin-polarised, light settings) and 3.7 min (54 k-points) on 32 vCPUs (AMD EPYC).", "The learned potential PET-OMat, finite-difference Hessian to precondition DFT's relaxation (28 atoms): 11 s on 4 vCPUs (AMD EPYC).", "VASP, optB86b-vdW relaxation (28 atoms, 8 k-points, 4 steps): 5.8 min on 32 vCPUs (AMD EPYC).", "VASP, optB86b-vdW single point with band energies (28 atoms, 16 k-points, bands at 34 k-points): 5.1 min on 32 vCPUs (AMD EPYC).", "Together these used 8.9 vCPU-hours."]}}